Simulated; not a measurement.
{"formula": "AgCu2TaSe4", "space_group": "P-42m", "property": "point defect", "of": {"defect": "Cu on Ta's site"}, "method": {"name": "HSE06 supercell at one k-point, with the atoms held where r²SCAN+rVV10 left them after a search in PBEsol, and corrected for its size", "program": "VASP 6.6.1, with our DFT code for the band gap and the permittivities, and pydefect 0.10.1 for the correction"}, "notes": ["Charges from +2 to −4 were calculated, in a supercell of 48 atoms whose images lie 10.0 Å apart. There, at one mean-value k-point, away from Γ, VASP relaxed 26 defect structures with PBEsol, and then, with r²SCAN+rVV10, the best at each charge that the defect held. A relaxation stops, often at its first step in the second functional, once it is predicted to gain under 4 meV more in the first or 8 meV in the second, and that gain is counted. One that runs out of steps may have up to 50 meV left. The size correction (after Kumagai and Oba) uses a static permittivity of 6.1 to 6.7 by axis.", "Each charge's spin was chosen at a k-point that splits degenerate levels, and in PBEsol unless another came close there, so a higher one may be the true one. Only the nearest neighbours are listed, so longer bonds may be left out.", "The remaining notes are on the crystal's structure and ground state.", "r²SCAN+rVV10 puts Cu's and Ag's filled d levels too high, so such a compound's gap is typically 0.6 to 1.1 eV too narrow, and can close."], "caution": "Some of these results are doubtful; see the notes after them.", "values": {"host_band_gap_eV": 2.31, "stable_charges": [0, -1, -2, -3], "further_charges_may_be_stable": true, "transition_levels": [{"charges": "0/-1", "above_valence_band_eV": 0.54, "below_conduction_band_eV": 1.77}, {"charges": "-1/-2", "above_valence_band_eV": 1.62, "below_conduction_band_eV": 0.7}, {"charges": "-2/-3", "above_valence_band_eV": 2.26, "below_conduction_band_eV": 0.05}]}, "structure": {"cell": {"a": 5.651, "c": 6.056}, "sites": [["Ag", "1a", 0, 0, 0], ["Cu", "2f", 0.5, 0, 0.5], ["Ta", "1c", 0, 0, 0.5], ["Se", "4n", 0.2555, 0.2555, 0.2748]], "relaxed_in": "r²SCAN+rVV10", "starting_structure": "a calculated one, made by putting other elements into a structure from the Materials Project or the Crystallography Open Database and relaxing it with the learned potential PET-OMat"}, "ground_state": {"method": "r²SCAN+rVV10", "program": "our DFT code", "energy_above_hull_meV_per_atom": 0, "magnetic_order": "none"}, "notes_on_the_results": {"notes": ["VASP then ran HSE06 on six of the defect's structures and on the perfect cell, with the atoms held. Those are the states that were stable in r²SCAN or might become so, with any other spin that lay lowest in PBEsol but that neither of the two could hold, and the hybrid hasn't tested any other charge. The valence-band top is the perfect cell's highest level, moved by r²SCAN's step from its k-point to the true top, and the gap of 2.3 eV is HSE06's by our DFT code. These values leave out spin–orbit coupling, which narrows the ground state's gap by 0.03 eV.", "As the Fermi level rises through the gap, the defect's charge goes from 0 to −1, then −2, then −3. (0/−1) lies 0.54 eV above the valence-band top and 1.77 eV below the conduction-band bottom. (−1/−2) lies 1.62 eV above the valence-band top and 0.70 eV below the conduction-band bottom. (−2/−3) lies 2.26 eV above the valence-band top and 0.05 eV below the conduction-band bottom. No positive state was found to be stable in the gap (though the crossing (+1/0) lies only 0.11 eV inside the valence band).", "Counting from the valence-band top, the study from r²SCAN+rVV10's energies, in the same gap, has (+1/0) at 0.24 eV; (0/−1) at 0.85 eV; (−1/−2) at 1.75 eV; (−2/−3) at 2.26 eV.", "At a charge of −3, with one unpaired electron and 71% of the atoms' spin on two Cu and three Se, it has 3 Se at 2.45 to 2.52 Å, 4 Cu at 2.47 to 2.64 Å and 2 Ag at 2.71 to 2.82 Å, where Ta had 4 Se at 2.46 Å and 4 Cu at 2.83 Å (of which 1 Se is now 3.57 Å away), and lies 0.4 Å off the site. At a charge of −2, with two unpaired electrons and 72% of the atoms' spin on one Cu and four Se, it has 4 Se at 2.49 to 2.54 Å, 1 Ag at 2.71 Å and 4 Cu at 2.72 to 2.77 Å, where Ta had 4 Se at 2.46 Å and 4 Cu at 2.83 Å. At a charge of −1, with three unpaired electrons and 69% of the atoms' spin on four Se and one Cu, it has 4 Se at 2.47 Å, 4 Cu at 2.75 Å and 1 Ag at 2.89 Å, where Ta had 4 Se at 2.46 Å, 4 Cu at 2.83 Å and 1 Ag at 3.03 Å. At a charge of 0, with two unpaired electrons and 61% of the atoms' spin on three Se and one Cu, it has 4 Se at 2.44 Å, 4 Cu at 2.76 to 2.79 Å and 2 Ag at 2.92 to 2.95 Å, where Ta had 4 Se at 2.46 Å, 4 Cu at 2.83 Å and 2 Ag at 3.03 Å.", "Where Cu has a partly filled d or f shell, its levels are less sure, since its structures and spins come from semilocal functionals, and a hybrid too can misplace such a shell. That near the conduction-band bottom, and at so high a charge, (−2/−3) may not lie in the gap at all, given the error of the correction for the cell's size.", "The closed shell at a charge of −4 didn't come out stable, but may be, since in r²SCAN the size correction and the valence-band top's move to HSE06's come to over two thirds of its level's height."], "on_the_method": {"known_error": "This sort of defect wasn't checked systematically, but donors' levels deeper than 0.1 eV were 0.3 eV from measured ones on average, and anion vacancies' 0.5 eV."}}, "run_times": {"this_property": ["Our DFT code, r²SCAN single point, 2 runs (8 atoms): 6 s (48 k-points) and 15 s (192 k-points) on 4 vCPUs (AMD EPYC).", "Our DFT code, r²SCAN single point with band energies, 2 runs (8 atoms, 48 k-points): 6 s (bands at 13 k-points) and 16 s (bands at 41 k-points) on 4 vCPUs (AMD EPYC).", "Our DFT code, HSE06 single point with band energies (8 atoms, 54 k-points, bands at 8 k-points): 92 s on 16 vCPUs (Intel Xeon).", "Our DFT code, r²SCAN single point with band energies (8 atoms, 5×5×5 k-mesh, bands at 4 k-points): 7 s on 4 vCPUs (AMD EPYC).", "Our DFT code, r²SCAN DFPT Γ-point phonons, permittivity and Born charges with their ground state (8 atoms, 5×5×5 k-mesh, further k-points of its own for the field's response): 52 s on 16 vCPUs (Intel Xeon).", "pydefect, finite-size charge corrections, 32 runs: 1 to 4 s each on 4 vCPUs, summing to 66 s.", "Its runs, timed or not, include those on the perfect crystal, and the semilocal search for the defect's structures."]}}